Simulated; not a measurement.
{"formula": "NaAuSn", "space_group": "Pnma", "property": "Seebeck coefficient against doping and temperature", "of": {"carriers": "electrons"}, "method": {"name": "Boltzmann equation at a constant relaxation time, on r²SCAN's bands with spin–orbit coupling", "program": "The DFT code and BoltzTraP2 26.3.1", "known_error": "In our tests on six undoped semimetals at 300 K, it had the wrong sign in four, and missed the measured coefficients by 9 to 177 μV/K. In later tests with the DFT code on ScAs and WSi₂, whose bands overlap by over 1 eV, it had the right signs, and missed their small coefficients by up to 7 μV/K. Our only test on a doped crystal whose bands overlap by over 0.1 eV in r²SCAN was Cu₃SbSe₄, which is really a semiconductor, and there it missed measured coefficients by up to 340 μV/K."}, "notes": ["Each mass is that of one parabolic band with as many electrons and the same conductivity or Seebeck coefficient. Those are of the electrons alone, and count the undoped crystal's own among them.", "The values without an axis are for grains of all orientations side by side.", "While one sign of carrier conducts, the coefficient depends on how the relaxation time changes with energy, and not on its length. The second set of values has scattering in proportion to the density of states, which in doped crystals missed measurements by more, nearly always falling short, and sometimes had the wrong sign. Among undoped semimetals it had the measured sign in CoSi, NbP, NbAs, TaAs and ScAs, but on r²SCAN's bands not in Fe₂VAl.", "Doping only moves the Fermi level in the static crystal's bands, which is crude at 10²¹ per cm³. Phonon drag and polarons are left out, and whether the crystal can be so doped or so heated isn't calculated."], "caution": "Some of these results are doubtful; see the notes after them.", "structure": {"cell": {"a": 7.513, "b": 4.601, "c": 8.099}, "sites": [["Na", "4c", 0.0155, 0.25, 0.1741], ["Au", "4c", 0.2939, 0.25, 0.8779], ["Sn", "4c", 0.1627, 0.25, 0.5639]], "relaxed_in": "r²SCAN", "starting_structure": "a measured one from the Crystallography Open Database"}, "values": {"seebeck_coefficient_microvolt_per_K": null}, "ground_state": {"method": "r²SCAN", "program": "dft", "energy_above_hull_meV_per_atom": 0, "magnetic_order": "none"}, "notes_on_the_results": {"notes": ["The interpolation misses further points by about 23 meV, which is more than our check allows. So the figures are only a guide, and aren't counted as this crystal's values.", "The undoped crystal's own electrons and holes change the coefficient by 10 μV/K or more up to 10²¹ per cm³ at 300 K, up to 10²¹ at 600 K and up to 10²¹ at 900 K, and the second set's often at heavier doping and lower temperature too. Those values, of which some even have their sign reversed, hang on the overlap, and on giving electrons and holes the same relaxation time. r²SCAN can close a real gap.", "The bands have an overlap of 2.02 eV, against an overlap of 2.22 eV without spin–orbit coupling. A narrow gap or an overlap can change much with the method, and these results with it.", "Within 0.3 eV of their bottom, the conduction bands have minima at a point near k = (0, 0.4, 0.02) (2 valleys). Here k is in the reciprocal axes of the conventional cell. Valleys with a barrier of under 15 meV between them count as one.", "BoltzTraP2 interpolated the bands from 726 k-points that symmetry leaves distinct, and misses further points in and around the overlap by about 23 meV.", "If the real crystal has a gap, even HSE06 may leave it too narrow or closed, since the structure was relaxed without one, which can move the bonds that set it.", "The undoped values hang on the overlap, and the coefficient above all on the assumption that electrons and holes have the same relaxation time.", "The highest power factor is sought among the dopings of 10¹⁷ to 10²¹ per cm³ that give the coefficient the carriers' own sign, and leave the Fermi level within 0.5 eV of the overlap. At 600 and 900 K there is no such doping. At 300 K its coefficient is under 100 μV/K in size, so the carriers' own conduction of heat would leave a poor thermoelectric.", "The remaining notes are on the crystal's structure and ground state.", "Learned potentials relaxed some other structures of this formula and put them higher, and DFT didn't calculate them, so one may still be lower."]}, "run_times": {"this_property": ["r²SCAN+SOC single point with band energies, 6 runs (12 atoms, 180 k-points): from 39 s (bands at 36 k-points) to 1.9 min (bands at 126 k-points) on 16 vCPUs, summing to 6.2 min.", "BoltzTraP2, band interpolation and Boltzmann transport (12 atoms, 12 bands, 726 irreducible k-points): 21 s on 4 vCPUs (AMD EPYC).", "BoltzTraP2, band interpolation and search for valleys (12 atoms, 12 bands, 726 irreducible k-points): 17 s on 4 vCPUs (AMD EPYC).", "Together these used 1.7 vCPU-hours."]}}